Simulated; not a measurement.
{"defect": "a vacancy of O", "place": "2.0 Å into the amorphous GeO₂ from interface 1, Ge(110) under GeO₂", "stack": "GeO₂ on Ge(110)", "series": ["the O vacancy in a stack of GeO₂ on Ge(110), by its depth at interface 1, Ge(110) under GeO₂"], "model": "The clean cell has 202 atoms and is 11.4 × 12.0 Å in the plane. It repeats 16 Å of Ge and 12 Å of amorphous GeO₂, with no vacuum. In the plane the Ge has r²SCAN's lattice constant (a = 5.677 Å). The film is one small, fully bonded network of about 3.7 g/cm³, which stands in for the glass. The channel's atoms with one, two and three bonds to O number 10, 0 and 1 at interface 1, and 10, 0 and 1 at interface 2. The cell is one of 48 networks that were annealed by switching bonds under a model of springs, with four H atoms on chosen sorts of site. The learned potential PET-MAD relaxed the lowest, and r²SCAN chose among eight for a low energy, a clean gap, a small field in the channel and a usual density. The cell was aged until 47 anneals and pushes with PET-MAD proposed nothing that r²SCAN put 0.01 eV lower. r²SCAN then relaxed its atoms and its period. A real interface has many local structures, and this is only one.", "method": "Plane-wave PAW DFT in our DFT code, with waves that fade out about a cutoff of 510 eV and end at 561, the one k-point (¼, ¼, ¼) and 0.01 eV of Gaussian smearing. The meta-GGA r²SCAN and the screened hybrid HSE06 each relaxed all the atoms, at a fixed lattice. The learned potential PET-MAD, which knows no charge, relaxed 48 starts near this site and proposed 16 forms. Rough neutral single points, and then the relaxed states' orbitals, suggested which charges could be stable with the Fermi level between about -1.6 and 2.0 eV on HSE06's scale below. No charge past ±4 was tried, nor past ±2 in a cell that differs from the clean one only by an O atom or an added H. r²SCAN relaxed the likeliest forms, and some that were built by rule, with the charge +2 or 0. In each charge that it held, it also relaxed any new form among the lowest two that another learned potential found from those forms and 32 or more distortions. That search had two rounds, whose starts and forms are counted together, repeats included. The second had more and other distortions, and handed up to twice as many forms to r²SCAN. HSE06 relaxed the lowest of them and further starts, with the charge 0. Each charge's lowest state was then solved again, in every functional, with a free spin and a search for lower electronic states. A charge counts only if it stays at the defect. Its periodic images are removed by this study's own solution of Komsa and Pasquarello's model, with a Gaussian charge and a fitted dipole between layers of calculated permittivity, lined up at the far atoms. As a check, HSE06 relaxed each state again in a cell of twice the area, without that search. A layer's band edges are calculated apart, in the same functional on a k-mesh, and lined up by the potential at its inner atoms. They are the bulk material's, and lack a thin layer's confinement, though a monolayer's are those of the lone sheet. A crystal's have r²SCAN's shift from spin–orbit coupling, which nothing else has, and a glass's lie in the tails of its bands. No energy has vibrations or temperature.", "known_errors": "Against 10 measured levels of dangling bonds at Si and SiC under SiO₂, HSE06 was 0.58 eV off on average (28% of the gap). That failed our check, as it did no better between like cases than predicting no change. On Si its +1/0 levels were on average 0.31 eV too low (28%), and its 0/−1 levels 0.13 eV too high (12%). On SiC those of a C adatom over a second-layer C, which may not be the measured centre, were 2.01 eV too high (62%). Against 46 measured levels of main-group defects in bulk crystals, placed in the middle of such stacks' channels, HSE06 gave a value for 43, and was 0.13 eV off on average (7% of the gap). That missed our marks, but beat predicting no change between like cases. Against 24 measured levels of transition metals placed likewise, HSE06 was 0.18 eV off on average (13% of the gap). That passed our check. Against 9 measured levels in insulators, which are less surely assigned, HSE06 gave a value for 7, and was 0.54 eV off on average (8% of the insulator's calculated gap), mostly too low. That missed our marks, but beat predicting no change between like cases. Against 36 measured valence offsets at insulators, HSE06 was 0.73 eV off on average (36% of their size), mostly too low. That missed our marks, but beat predicting no change between like cases. HSE06's isotropic hyperfine couplings were a median of 22% from 9 measured ones. That missed our marks, but beat predicting no change between like cases. This stack's HSE06 barrier for holes from Ge into amorphous GeO₂, as a mean over its interfaces, is 0.70 eV (17%) under the median of 3 laboratories' measurements, which span 0.9 eV. A 4×4 k-mesh moved r²SCAN's formation energies of seven defects by up to 0.03 eV (about 1%) in a stack on Si that is 12 Å wide, and a Si vacancy's by 0.18 eV (about 5%) in one of 11 Å. The search for forms had one round unless the method says two, and it can miss a lower one, above all in a glass. After one round, a harder search put some charge over 0.1 eV lower in r²SCAN in 18 of 70 random defects, by 0.55 eV on average (19% of those formation energies) and up to 1.3. After two, a third round did so in 8 of 50 others, by 0.47 eV on average (23% of those formation energies) and up to 1.0. A state with fewer than two unpaired electrons had our DFT code's light search for lower electronic states, and its standard one lowered none of 180 such states. In 139 defects, VASP's r²SCAN levels on the same structures differed by 0.02 eV on average (0.8% of the first layer's HSE06 gap).", "notes": ["Other charges were tried only in r²SCAN, which gave none that HSE06 took up. This cell can't show a shallow level.", "The defect may have further levels in its own layer's wider gap, since a charge whose orbital lies in the bands of Ge can't be kept on it here."], "conventions": "Edges, levels and orbitals count from each functional's own valence edge of Ge, where that layer comes nearest to the defect. A formation energy has the Fermi level there, and exchanges atoms with O₂ molecules. Atoms keep their numbers in the clean stack. The near atoms' places count from the defect's centre, with z across the layers. Each is at its periodic image nearest that, so a bond may cross the cell's edge. An IAO charge is an atom's charge in our DFT code's intrinsic atomic orbitals.", "the_site_in_the_clean_stack_in_HSE06": {"atoms": [{"atom": "O175", "bonds_angstrom": ["Ge 1.725", "Ge 1.751"], "bond_angles_degrees": [136.0], "iao_charge": -0.86}], "distances_between_its_neighbours_angstrom": [3.22]}, "band_edges_eV": {"HSE06": {"Ge": {"valence": 0.0, "conduction": 0.67}, "amorphous GeO₂": {"valence": -3.23, "conduction": 1.96}}, "HISS": {"Ge": {"valence": 0.0, "conduction": 0.93}, "amorphous GeO₂": {"valence": -3.69, "conduction": 2.59}}, "TASK": {"Ge": {"valence": 0.0, "conduction": 0.73}, "amorphous GeO₂": {"valence": -2.79, "conduction": 2.44}}, "r²SCAN": {"Ge": {"valence": 0.0, "conduction": 0.26}, "amorphous GeO₂": {"valence": -2.58, "conduction": 1.36}}, "G₀W₀ from HSE06, in the bulk crystal, on HSE06's scale, with no like correction to the defect's levels": {"known_error": "G₀W₀'s edges aren't shown to be better than the hybrids'.", "Ge": {"valence": -0.51, "conduction": 0.27}}}, "lowest held charges as the Fermi level rises through the gap of Ge": {"HSE06": ["0"], "HISS": ["0"], "TASK": ["0"], "r²SCAN": ["0"]}, "charge_states": [{"charge": "0", "formation_energy_eV": {"HSE06": 2.76, "HISS": 3.1, "r²SCAN": 2.85}, "in_HSE06": {"net_spin_moment_mu_B": 0, "atoms": [{"atom": "Ge117", "bonds_angstrom": {"O181": 1.754, "O168": 1.755, "O190": 1.766, "Ge112": 2.469}, "bond_angles_degrees": [103.2, 103.3, 105.4, 106.6, 109.5, 126.8], "iao_charge": 1.21, "iao_charge_in_the_clean_stack": 1.65}, {"atom": "Ge112", "bonds_angstrom": {"O165": 1.746, "O143": 1.752, "O157": 1.761, "Ge117": 2.469}, "bond_angles_degrees": [91.3, 103.1, 106.2, 114.9, 116.6, 124.5], "iao_charge": 1.29, "iao_charge_in_the_clean_stack": 1.67}], "distances_across_the_defect_angstrom": {"Ge117–Ge112": 2.47}, "new_bonds_angstrom": {"Ge112–Ge117": 2.47}, "largest_move_of_a_host_atom_angstrom": {"within 5 Å": 0.5, "beyond": 0.22}, "included_correction_for_periodic_images_eV": 0.0, "near_atoms_angstrom": {"Ge117": [0.3, 1.29, 0.25], "Ge112": [-0.58, -0.9, 0.95], "O158": [1.03, -1.5, -1.37], "O190": [0.95, 1.72, -1.33], "O157": [-1.7, -1.7, -0.16], "O181": [1.66, 1.54, 1.33], "O165": [-1.33, -0.2, 2.36], "O143": [0.41, -2.23, 1.53], "O168": [-0.86, 2.55, 0.67], "Ge103": [-2.69, -0.64, -1.17], "O135": [-3.15, 0.47, 0.1], "Ge129": [2.75, -1.64, -0.99], "Ge89": [-1.34, 0.06, -3.07], "Ge91": [0.19, -1.85, -2.92], "Ge85": [0.06, 2.03, -2.83], "O133": [3.02, -1.62, 0.72], "Ge128": [2.07, -2.23, 2.04]}}, "change of HSE06's formation energy in a cell of twice the area, eV": 0.01}], "to_add_to_HSE06's_formation_energies_eV": {"with O from amorphous GeO₂ that is in equilibrium with the element Ge": -2.42}, "charges_tried_and_not_held": {"r²SCAN": {"+2": "a hole lay in the stack's own filled states, wholly or in part"}}, "agreement_of_the_functionals": {"formation_energies_of_one_sign": "1 of 1"}, "run_times": ["r²SCAN relaxation in our DFT code, 10 runs (201 to 202 atoms): 109 to 530 s each on 16 vCPUs (AMD EPYC, Intel Xeon).", "search of the defect's forms with the learned potential PET-MAD, 2 runs (201 atoms): 210 to 242 s each on 16 vCPUs (AMD EPYC, Intel Xeon).", "r²SCAN single point with a search for lower states in our DFT code, 2 runs (201 to 202 atoms): 102 to 146 s each on 32 vCPUs (AMD EPYC).", "r²SCAN rough single points on the proposed forms in our DFT code, 4 runs (201 atoms): 126 to 240 s each on 16 vCPUs (AMD EPYC, Intel Xeon, Intel Xeon 6975P-C).", "relaxations with a learned potential, and not DFT, 2 runs (201 atoms): 5 to 7 s each on one shared H100.", "HSE06 relaxation in our DFT code, 2 runs (201 to 202 atoms): 254 to 318 s each on 32 vCPUs (AMD EPYC).", "HSE06 single point with a search for lower states in our DFT code (202 atoms): 50 s on one H200.", "HSE06 single point with a search for lower states in our DFT code (201 atoms): 818 s on 32 vCPUs (AMD EPYC).", "HISS single point with a search for lower states in our DFT code (201 atoms): 58 s on one H100.", "HISS single point with a search for lower states in our DFT code (202 atoms): 68 s on one H200.", "TASK single point with a search for lower states in our DFT code (201 atoms): 13 s on one H100.", "TASK single point with a search for lower states in our DFT code (202 atoms): 105 s on 32 vCPUs (AMD EPYC).", "HSE06 relaxation in our DFT code (404 atoms): 1,584 s on 60 vCPUs (AMD EPYC).", "HSE06 relaxation in our DFT code (403 atoms): 55 s on one H100."]}